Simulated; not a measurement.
{"material": "amorphous Hf₅₉Al₃₆Zr₅ oxide", "family": "optical oxide films and glasses", "design": {"base": "Hf", "second": "Zr", "second_percent": 5, "third": "Al", "third_percent": 36, "fourth": null, "fourth_percent": 0}, "nominal_atomic_percent": {"Al": 12.77, "Hf": 20.92, "O": 64.54, "Zr": 1.77}, "method": "One cell of this glass, which learned potentials quenched from the melt and DFT then relaxed. One cell's values scatter about the glass's. Springs kept the hot anions from pairing. So fast a quench leaves more disorder than a real glass has, and the composition may really crystallise or unmix. VASP then calculated the cells in r²SCAN+rVV10 at one k-point, without spin. A learned potential proposes how the ions follow a strain or a field, and directions in which it slides are pinned. That can leave one cell's modulus a fifth too high. The moduli are Voigt's averages, an upper bound. Neighbours are counted within 1.32 times the cation's usual distance to its three nearest anions, and their means are over the cations. The mean bond length averages each kind of bond's median. The formation energy is from the elements' crystals and molecules, with no correction. The electrons' responses are plain r²SCAN's. The spectrum is of independent electrons on a finer mesh, with the empty bands raised by HSE06's shift. Tauc's line is fitted where α is 30,000 to 200,000 per cm, and no gap is given where it ends well below the cells' lowest transitions. The index is at 633 nm, from ε∞ in a finite field, with that spectrum's dispersion.", "check_against_measurements": {"summary": "Against measurements on dense films and bulk glasses of oxides and oxynitrides, this method's mean error, and its root-mean-square error in a change, were: density 1% low and 5% (45 cases); Young's modulus 18% low and 21% (29 cases); index 1% high and 3% (34 cases); dielectric constant κ 3% low and 37% (76 cases); Tauc gap 13% low and 23% (31 cases, and 1 with no value). Over amorphous materials of all sorts, they were 1% high and 2% for 50 bond lengths, and 1% high and 13% for 53 coordination numbers. No formation energy or thermal conductivity was compared.", "properties": {"density": {"bar": "met", "least_change_taken_as_resolved": "12%"}, "Young's modulus": {"bar": "missed, with an error in a change of 21% (23% among films), against a bar of 11% and 64% for predicting no change", "least_change_taken_as_resolved": "26%"}, "refractive index": {"bar": "missed, with an error in a change of 4.1% among films, against a bar of 3.5% and 19% for predicting no change", "least_change_taken_as_resolved": "7%"}, "dielectric constant κ": {"bar": "missed, with an error in a change of 37% (45% among films), against a bar of 15% and 90% for predicting no change", "least_change_taken_as_resolved": "57%"}, "Tauc gap": {"bar": "missed, with an error in a change of 23%, against a bar of 9% and 39% for predicting no change", "least_change_taken_as_resolved": "26%"}, "mean bond length": {"bar": "missed, with an error in a change of 2.7% among films, against a bar of 2% and 22% for predicting no change", "least_change_taken_as_resolved": "4%"}, "mean coordination number": {"bar": "missed, with an error in a change of 13% (15% among films), against a bar of 10% and 69% for predicting no change", "least_change_taken_as_resolved": "17%"}}}, "atoms_in_the_cell": {"Al": 14, "Hf": 21, "O": 65, "Zr": 1}, "density_g_per_cm3": 7.41, "youngs_modulus_gpa": 165.156, "mean_coordination": 5.778, "mean_bond_length_angstrom": 2.025, "formation_energy_ev_per_atom": -3.533, "static_dielectric_constant": 15.395, "refractive_index": 1.967, "tauc_gap_ev": 5.496, "bulk_modulus_gpa": 144.838, "shear_modulus_gpa": 63.039, "electronic_dielectric_constant": 3.771, "hse06_gap_between_levels_at_gamma_ev": 5.115, "failures": [], "structure_from_the_learned_potential": {"cubic_cell_side_angstrom": 10.576, "positions_angstrom": {"Al": [[3.101, 6.107, 9.647], [4.746, 3.839, 0.286], [8.696, 5.977, 4.174], [9.418, 10.568, 3.409], [5.855, 0.407, 3.822], [5.869, 1.424, 7.732], [5.158, 8.533, 2.131], [1.102, 2.79, 6.846], [7.906, 10.361, 8.933], [0.187, 5.612, 8.479], [9.149, 7.757, 6.91], [7.101, 6.619, 1.834], [9.132, 1.64, 0.763], [3.623, 3.024, 8.328]], "Hf": [[3.832, 10.433, 6.075], [3.329, 5.055, 5.569], [7.297, 10.016, 6.083], [5.665, 8.431, 9.491], [2.826, 5.79, 2.498], [5.726, 7.326, 5.1], [10.191, 6.315, 1.424], [6.051, 0.76, 0.526], [2.602, 7.786, 7.3], [9.143, 1.9, 5.435], [8.795, 2.517, 8.511], [0.783, 3.49, 10.414], [0.56, 3.206, 3.195], [6.331, 4.201, 6.216], [2.853, 0.352, 9.588], [7.603, 5.524, 9.336], [0.777, 7.914, 4.635], [3.863, 2.712, 3.422], [7.503, 3.301, 2.92], [0.138, 9.875, 0.456], [2.359, 10.228, 3.024]], "O": [[6.711, 7.04, 8.598], [0.059, 7.982, 0.536], [7.853, 4.108, 7.738], [0.17, 5.416, 10.212], [7.519, 8.046, 6.058], [10.228, 1.673, 7.295], [2.946, 6.483, 0.724], [3.957, 0.618, 4.056], [1.821, 6.233, 8.395], [6.758, 4.937, 2.365], [5.6, 0.951, 5.981], [2.021, 1.774, 3.107], [4.084, 1.18, 8.078], [6.297, 9.968, 7.93], [0.383, 9.515, 3.157], [0.903, 10.246, 9.191], [2.126, 2.278, 9.372], [6.207, 7.547, 3.156], [2.629, 3.723, 6.991], [9.217, 0.013, 1.635], [0.217, 2.158, 1.226], [9.373, 4.528, 3.243], [6.187, 4.566, 10.245], [8.706, 7.012, 2.745], [0.192, 3.161, 5.314], [1.03, 6.732, 3.031], [9.792, 10.471, 5.322], [8.906, 9.476, 7.689], [3.907, 7.484, 8.906], [5.689, 9.442, 4.845], [3.549, 4.388, 9.604], [7.172, 5.716, 5.051], [7.701, 0.317, 4.181], [4.088, 6.255, 4.016], [3.977, 4.08, 1.888], [2.135, 9.465, 5.063], [9.316, 6.45, 8.072], [1.945, 1.185, 6.396], [7.137, 9.674, 10.343], [5.755, 10.209, 2.186], [5.344, 3.2, 7.697], [9.267, 0.705, 9.779], [6.959, 1.496, 9.226], [9.548, 1.854, 3.428], [9.242, 3.264, 10.291], [9.71, 6.927, 5.284], [4.246, 8.337, 6.331], [0.206, 3.842, 8.194], [1.997, 10.466, 0.953], [5.785, 2.11, 3.102], [5.803, 7.551, 0.759], [4.593, 2.07, 0.173], [8.317, 6.218, 0.489], [4.995, 5.762, 6.472], [1.12, 4.522, 1.673], [2.67, 9.743, 7.749], [7.592, 3.121, 4.971], [2.335, 4.195, 3.959], [3.481, 8.674, 2.591], [7.526, 2.046, 1.308], [4.522, 10.022, 10.272], [4.704, 3.597, 5.005], [0.488, 8.324, 6.824], [7.816, 1.36, 6.98], [2.034, 6.63, 5.678]], "Zr": [[0.604, 10.357, 7.095]]}}, "structure_relaxed_by_dft": {"cubic_cell_side_angstrom": 10.562, "positions_angstrom": {"Al": [[3.098, 6.091, 9.625], [4.732, 3.835, 0.289], [8.677, 5.972, 4.164], [9.387, 10.552, 3.403], [5.836, 0.411, 3.825], [5.874, 1.413, 7.707], [5.148, 8.526, 2.126], [1.094, 2.779, 6.845], [7.903, 10.344, 8.916], [0.193, 5.6, 8.463], [9.142, 7.739, 6.899], [7.094, 6.625, 1.827], [9.127, 1.651, 0.763], [3.619, 2.996, 8.317]], "Hf": [[3.818, 10.435, 6.082], [3.321, 5.039, 5.57], [7.299, 9.997, 6.059], [5.663, 8.423, 9.461], [2.829, 5.798, 2.493], [5.709, 7.314, 5.092], [10.18, 6.292, 1.432], [6.046, 0.758, 0.52], [2.612, 7.782, 7.29], [9.128, 1.904, 5.43], [8.781, 2.508, 8.512], [0.802, 3.494, 10.4], [0.566, 3.207, 3.193], [6.322, 4.2, 6.212], [2.843, 0.337, 9.584], [7.604, 5.513, 9.326], [0.776, 7.897, 4.631], [3.858, 2.713, 3.416], [7.488, 3.3, 2.907], [0.136, 9.868, 0.473], [2.351, 10.22, 3.031]], "O": [[6.705, 7.023, 8.573], [0.051, 7.975, 0.552], [7.833, 4.098, 7.73], [0.167, 5.414, 10.195], [7.523, 8.028, 6.053], [10.205, 1.668, 7.28], [2.943, 6.48, 0.712], [3.949, 0.617, 4.058], [1.826, 6.213, 8.368], [6.749, 4.943, 2.362], [5.602, 0.949, 5.952], [2.021, 1.771, 3.096], [4.085, 1.157, 8.055], [6.295, 9.951, 7.915], [0.377, 9.516, 3.155], [0.89, 10.221, 9.196], [2.118, 2.257, 9.341], [6.199, 7.541, 3.149], [2.626, 3.702, 6.981], [9.196, 0.026, 1.634], [0.224, 2.16, 1.217], [9.365, 4.531, 3.22], [6.162, 4.568, 10.218], [8.697, 7.018, 2.743], [0.196, 3.164, 5.311], [1.032, 6.723, 3.027], [9.737, 10.445, 5.318], [8.908, 9.46, 7.683], [3.908, 7.468, 8.892], [5.699, 9.421, 4.824], [3.526, 4.367, 9.593], [7.155, 5.709, 5.04], [7.678, 0.341, 4.162], [4.094, 6.243, 4.02], [3.975, 4.083, 1.888], [2.123, 9.455, 5.076], [9.305, 6.429, 8.061], [1.93, 1.181, 6.394], [7.136, 9.662, 10.331], [5.737, 10.2, 2.185], [5.33, 3.184, 7.681], [9.254, 0.717, 9.766], [6.94, 1.49, 9.217], [9.54, 1.853, 3.424], [9.234, 3.275, 10.283], [9.699, 6.908, 5.278], [4.256, 8.349, 6.33], [0.211, 3.83, 8.189], [2.008, 10.458, 0.963], [5.769, 2.11, 3.09], [5.804, 7.551, 0.752], [4.572, 2.067, 0.171], [8.308, 6.208, 0.491], [4.976, 5.757, 6.479], [1.132, 4.518, 1.671], [2.648, 9.731, 7.752], [7.584, 3.124, 4.964], [2.335, 4.192, 3.952], [3.472, 8.656, 2.605], [7.518, 2.05, 1.298], [4.521, 10.004, 10.251], [4.706, 3.599, 4.996], [0.479, 8.3, 6.816], [7.803, 1.342, 6.986], [2.049, 6.635, 5.66]], "Zr": [[0.59, 10.331, 7.101]]}}, "run_times": ["melt and quench on the learned potential PET-MAD-S 1.6 (with VASP's single points, to correct its pressure), 6 runs (96 to 101 atoms): 6,547 to 9,695 s each on 4 vCPUs (AMD EPYC).", "r²SCAN+rVV10 relaxation in VASP, 6 runs (96 to 101 atoms): 281 to 577 s each on 16 vCPUs (AMD EPYC).", "r²SCAN response to a field in VASP, 4 runs (96 to 101 atoms): 1,040 to 1,860 s each on 16 vCPUs (AMD EPYC).", "r²SCAN+rVV10 force constants in VASP, 4 runs (96 to 101 atoms): 471 to 540 s each on 16 vCPUs (AMD EPYC, Intel Xeon).", "r²SCAN+rVV10 elastic constants in VASP, 6 runs (96 to 101 atoms): 698 to 1,400 s each on 16 vCPUs (AMD EPYC, Intel Xeon).", "HSE06 levels in VASP, 4 runs (96 to 101 atoms): 155 to 257 s each on 16 vCPUs (AMD EPYC, Intel Xeon).", "r²SCAN optical spectrum in VASP, 4 runs (96 to 101 atoms): 437 to 953 s each on 16 vCPUs (AMD EPYC, Intel Xeon)."]}